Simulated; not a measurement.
{"formula": "C15H11NO2S", "space_group": "P-1", "property": "refractive index and optical absorption", "method": {"name": "r²SCAN+rVV10 by independent particles, moved to HSE06's gap, without excitons, local fields, phonons or spin–orbit coupling", "program": "dft", "known_error": "In our tests on three crystals of molecules or rare-gas atoms the refractive index was 6 to 9% too high, partly because their relaxed cells are denser than the measured ones."}, "notes": ["Local fields, which are strong in a molecule or a molecular ion, would lower the index most along its bonds, and can halve the birefringence, though they hardly changed a carbonate's.", "The onsets rest on HSE06's gap, which is too narrow in such crystals, and leave out excitons, which lower a real edge and so take back much of that error, or reverse it. In our two tests, that gap lay 0.3 and 0.4 eV above the measured edge of absorption.", "Coordinates of k are in the reciprocal axes of the conventional cell.", "The remaining notes are on the crystal's structure and ground state.", "In a crystal of molecules, the gap in r²SCAN+rVV10 was typically 35 to 45% narrower than by G₀W₀ in our tests."], "values": {"refractive_index_at_long_wavelengths": 1.84, "electronic_permittivity": 3.37, "refractive_index_at_589_nm": 1.89, "refractive_index_at_589_nm_by_polarisation": {"at 16° from a": 1.74, "at 39° from c": 1.94, "at 52° from c": 1.99}, "birefringence_at_long_wavelengths": 0.232, "birefringence_at_589_nm": 0.257, "abbe_number": 19, "onset_of_direct_absorption_at_1_per_μm_eV": 3.8, "onset_above_band_gap_eV": 0.41, "onset_of_direct_absorption_at_10_per_μm_eV": 4.48, "direct_absorption_at_589_nm_per_μm": 0, "efficiency_of_an_ideal_solar_cell_0.5_μm_thick_by_direct_absorption_percent": 0.7}, "structure": {"cell": {"a": 6.931, "b": 8.091, "c": 11.463, "alpha": 103.42, "beta": 100.42, "gamma": 99.89}, "sites": [["C", "2i", 0.0584, 0.2834, 0.4919], ["C", "2i", 0.0773, 0.0847, 0.2631], ["C", "2i", 0.0911, 0.9528, 0.6897], ["C", "2i", 0.1035, 0.8544, 0.5749], ["C", "2i", 0.1402, 0.5975, 0.8412], ["C", "2i", 0.1427, 0.4389, 0.8695], ["C", "2i", 0.2266, 0.3241, 0.4456], ["C", "2i", 0.2359, 0.2251, 0.3304], ["C", "2i", 0.2271, 0.7559, 0.9299], ["C", "2i", 0.2348, 0.4462, 0.9887], ["C", "2i", 0.2643, 0.3032, 0.0452], ["C", "2i", 0.2836, 0.8971, 0.5236], ["C", "2i", 0.3186, 0.762, 0.0502], ["C", "2i", 0.3205, 0.6045, 0.0773], ["C", "2i", 0.4058, 0.5686, 0.1946], ["H", "2i", 0.0527, 0.361, 0.5817], ["H", "2i", 0.0834, 0.0088, 0.1731], ["H", "2i", 0.0706, 0.5995, 0.7489], ["H", "2i", 0.076, 0.3151, 0.8012], ["H", "2i", 0.2161, 0.06, 0.7429], ["H", "2i", 0.223, 0.8766, 0.9056], ["H", "2i", 0.2453, 0.9529, 0.4465], ["H", "2i", 0.3499, 0.4315, 0.4996], ["H", "2i", 0.3379, 0.7808, 0.4877], ["H", "2i", 0.4053, 0.993, 0.5926], ["H", "2i", 0.3855, 0.8859, 0.1186], ["O", "2i", 0.2126, 0.1477, 0.9995], ["O", "2i", 0.4897, 0.67, 0.2932], ["N", "2i", 0.3689, 0.3846, 0.1687], ["S", "2i", 0.4515, 0.2745, 0.2709]], "relaxed_in": "r²SCAN+rVV10", "starting_structure": "a measured one from the Crystallography Open Database"}, "ground_state": {"method": "r²SCAN+rVV10", "program": "dft", "energy_above_hull_meV_per_atom": 209, "magnetic_order": "none"}, "notes_on_the_results": {"notes": ["Every transition is moved up by 0.84 eV, which makes the least direct gap 3.47 eV, as in HSE06. The band gap in HSE06 is 3.38 eV, and without phonons nothing is absorbed between the two.", "The transition across r²SCAN+rVV10's least direct gap, at the zone-boundary point k = (0, 0.5, 0), is weak: its Kane energy 2|p|²/m is 0.02 eV, as a mean over polarisations. The first transition at that point whose mean Kane energy is 1 eV or more lies 1.44 eV higher.", "Direct absorption that is under 1 per μm, but can still matter in a thick piece, begins at the least direct gap of 3.47 eV.", "Some polarisation reaches 1 per μm at 3.48 eV, and each has done so by 4.25 eV. But they don't all reach it at once until 4.56 eV.", "Up to 10 eV, the mean ε₂, smoothed by 0.1 eV, has peaks of 5.5 at 5.2 eV, 5.8 at 5.6 eV, 1.7 at 7.5 eV and 1.5 at 9.3 eV.", "The remaining notes are on the crystal's structure and ground state.", "Its volume ends 7% smaller than in the measured structure from which it began. The calculation leaves out thermal and zero-point expansion."]}, "run_times": {"this_property": ["HSE06 single point with band energies (60 atoms, 20 k-points, bands at 6 k-points): 40 s on 32 vCPUs (Intel Xeon).", "r²SCAN+rVV10 single point with independent-particle optics (60 atoms, 36 k-points, 18-point k-mesh for the optics, 239 bands, k·p interpolation between the k-points): 30 s on 16 vCPUs (Intel Xeon).", "r²SCAN+rVV10 single point with independent-particle optics (60 atoms, 36 k-points, 1 k-point for the optics, 84 empty bands): 24 s on 16 vCPUs (AMD EPYC).", "Together these used 36 vCPU-minutes."]}}